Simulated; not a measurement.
{"formula": "Mg2Fe3Sn", "space_group": "R-3m", "property": "magnetic moments under pressure", "method": {"name": "r²SCAN, from cells of slightly less and more volume with the shape and atoms relaxed, at 0 K", "program": "dft", "known_error": "In our tests of r²SCAN on three strongly magnetic metals, the net moment's fall with pressure was within 12% of the measured one in two of them, but three times too small in YFe₂, and in 29 crystals whose d ln m/d ln V was 1 or more, another meta-GGA found no magnetic order in half, and typically differed by a factor of two in the rest."}, "notes": ["The values leave out spin–orbit coupling.", "The remaining notes are on the crystal's structure and ground state.", "r²SCAN puts the magnetic metals Cr, Fe and Co too low in energy beside many of their compounds, so one that has been made can seem unstable, most of all where that element is among its competing phases.", "r²SCAN can give a metal moments that are too large, or that the real one lacks, and can choose the wrong order."], "structure": {"cell": {"a": 5.153, "c": 12.914}, "sites": [["Mg", "6c", 0, 0, 0.381], ["Fe", "9d", 0.5, 0, 0.5], ["Sn", "3a", 0, 0, 0]], "relaxed_in": "r²SCAN", "starting_structure": "a guess, made by putting other elements into a structure that a learned potential had relaxed, and scaling its cell"}, "values": {"log_moment_slope_with_log_volume": 0.58, "hydrostatic_bulk_modulus_GPa": 89.8}, "ground_state": {"method": "r²SCAN", "program": "dft", "energy_above_hull_meV_per_atom": 230, "magnetic_order": "antiferromagnetic"}, "notes_on_the_results": {"notes": ["With 2% less and more volume (steps of 0.02 in ln V), and the shape and atoms relaxed, in the same magnetic order, the pressure changes by +1.87 and −1.72 GPa, which is a bulk modulus of 89.8 GPa. Each 1% of volume changes a by 0.35% and c by 0.29%.", "The integral of the spin density's size, which is 1.53 μB per atom, changes by −1.19% when squeezed and by +1.14% when stretched, so d ln m/d ln V is 0.58."]}, "run_times": {"this_property": ["r²SCAN relaxation in a fixed cell, 5 runs (12 atoms, 500 k-points, spin-polarised): from 13 s (1 step) to 30 s (3 steps) on 16 vCPUs, summing to 1.9 min."]}}